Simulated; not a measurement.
{"material": "GaN with Li on 4.17% of the cation sites and Si on 8.33% of the cation sites, stress-free", "series": ["GaN with 2 Li on cation sites and 4 X on cation sites, in a cell of 48 formula units, stress-free: the element X changes", "GaN with n Li on cation sites and 2n Si on cation sites, in a cell of 48 formula units, stress-free: the number n changes"], "method": "Plane-wave PAW DFT in our DFT code, with static nuclei, in a neutral periodic cell of 48 formula units, Ga42Si4Li2N48. Structures were searched with the learned potential PET-MAD, which also proposed the steps, and relaxed on r²SCAN+rVV10's forces at the k-point (¼, ¼, ¼). Values in r²SCAN, PBEsol and LDA are each relaxed again in that functional, on its own lattice, and HSE06's are single points on the r²SCAN+rVV10 structures. Energies, gaps and charges are taken on four k-points that include Γ, after a search for lower electronic states, which also tries spin in the main method, and in the others if the gap is narrow. A gap is between the last filled and the first empty level there, a defect's included. The smooth cutoff is centred at 570 eV, or 510 eV in HSE06. The cell's size and c/a are free, and it keeps its hexagonal shape. The cations are in one fixed quasi-random arrangement. Coordinations are Hoppe's effective ones, with their weighted bond lengths. The dopants' and vacancies' sites aren't searched again in the reversed state, so it can differ in energy. Uniform reversal is a climbing elastic band on which the columns of atoms along c are held in step. The atoms are otherwise free. A barrier is its top over the starting state. That top wasn't tested for a second unstable direction, so a lower way may lie beside it. The polarisation is half the charge that a reversal moves along c, by Berry phases. Those phases, and the images' and the reversed state's energies, are at (¼, ¼, ¼). The steepest slope is the field along c at which the band's own path would run downhill throughout. Nothing is relaxed in a field, so it only estimates the intrinsic coercive field. Real films switch by nuclei and moving walls, at lower fields. The free path holds no atoms, and its barrier depends on the cell's size. It was searched with PET-MAD, on which its way between the saddles rests. The other methods have only the saddle that is highest in the main one.", "known_errors": ["The checks against measurements give mean differences, for r²SCAN+rVV10 unless another method is named. Our marks were set beforehand. A value's is in brackets, and changes between compositions or stresses have to be within 50% of their size, with 80% going the right way.", "The polarisation, against the remanent one of AlScN, AlBN, AlYN, AlGdN, GaScN and ZnMgO films: 7% off on 15 values (mark 10%); the changes are 37% off; 6 of 6 go the right way. This met our marks.", "The steepest slope of a uniform reversal's energy against its polarisation, in stress-free cells, against alloy films' coercive fields: 4.0 times as large on 9 values (mark 50%). This missed our marks. In clamped AlScN it's 6 times. Films switch by nuclei and moving walls.", "That slope's relative changes, against those of coercive fields: the changes are 39% off; 12 of 14 go the right way. This met our marks.", "Barriers have no measured values. Other dopants weren't checked, nor the effects of vacancies.", "VASP's r²SCAN+rVV10 differs by 1% on 6 barriers (of 228 meV per formula unit on average).", "In undoped crystals, on 24 barriers (of 409 meV per formula unit on average), the differences from the RPA are 3% for r²SCAN+rVV10, 4% for r²SCAN, 8% for PBEsol, 4% for LDA and 2% for HSE06.", "The free path is searched twice, the second time harder, and the lower sound one is kept. ", "Our DFT code warns that the Berry phases' mesh is coarse, but 2×2×4 k-points changed 7 polarisations by 0.2% at most.", "Another quasi-random arrangement of the dopants changed 12 uniform barriers by 4% on average, and 19 meV per formula unit at most."], "starting_state": {"r²SCAN+rVV10": {"a_A": 3.158, "c_A": 5.135, "c_over_a": 1.626, "mean_u": 0.3768, "least_and_most_buckling_of_a_column_A": [0.58, 0.72], "volume_per_cation_site_A3": 22.17, "by_element": {"Ga": {"coordination": 3.9, "bond_A": 1.939, "bader_charge_e": 1.67}, "Si": {"coordination": 4.0, "bond_A": 1.773, "bader_charge_e": 3.15}, "Li": {"coordination": 3.8, "bond_A": 1.996, "bader_charge_e": 0.87}, "N": {"coordination": 3.9, "bond_A": 1.919, "bader_charge_e": -1.76}}}, "gap_eV": {"r²SCAN+rVV10": 1.96, "HSE06": 2.87}}, "uniform_reversal": {"by the layered hexagonal structure": {"motion": "Each buckled layer flattens, and buckles the other way.", "barrier_meV_per_formula_unit": {"r²SCAN+rVV10": 468.3, "r²SCAN": 474.2, "PBEsol": 440.0, "LDA": 456.1, "HSE06": 468.6}, "polarisation_uC_per_cm2": {"r²SCAN+rVV10": 135.6, "r²SCAN": 134.9, "PBEsol": 135.1, "LDA": 137.9}, "steepest_slope_as_a_field_there_and_back_MV_per_cm": {"r²SCAN+rVV10": [41.7, 43.2], "r²SCAN": [40.8, 42.4], "PBEsol": [40.0, 41.5], "LDA": [41.8, 43.0]}, "reversed_state's_energy_meV_per_formula_unit": {"r²SCAN+rVV10": -2.3, "r²SCAN": -2.3, "PBEsol": -2.1, "LDA": -2.2}, "r²SCAN+rVV10": {"anions'_mean_travel_against_the_cations_A": 1.265, "effective_charge_of_an_anion_over_that_travel_e": -2.97, "images": {"charge_switched_uC_per_cm2": [0.0, 6.7, 17.8, 36.3, 63.3, 97.1, 135.1, 174.3, 209.1, 236.3, 254.1, 264.7, 271.1], "energy_meV_per_formula_unit": [0.0, 23.9, 88.1, 188.2, 314.7, 425.4, 469.0, 423.7, 310.4, 184.1, 84.8, 21.3, -2.3], "largest_force_left_eV_per_A": 0.07}}, "top": {"r²SCAN+rVV10": {"a_A": 3.286, "c_A": 4.64, "c_over_a": 1.412, "mean_u": 0.5, "least_and_most_buckling_of_a_column_A": [0.0, 0.0], "volume_per_cation_site_A3": 21.7, "by_element": {"Ga": {"coordination": 3.6, "bond_A": 1.941, "bader_charge_e": 1.71}, "Si": {"coordination": 3.9, "bond_A": 1.805, "bader_charge_e": 3.13}, "Li": {"coordination": 3.4, "bond_A": 2.001, "bader_charge_e": 0.88}, "N": {"coordination": 3.6, "bond_A": 1.923, "bader_charge_e": -1.79}}}, "gap_eV": {"r²SCAN+rVV10": 1.83, "HSE06": 2.67}}}}, "lowest_free_path_found": {"search": "PET-MAD relaxed 10 paths, towards 1 reversed state. The one that was kept, by its r²SCAN+rVV10 top, began as the route by the layered hexagonal structure, taken by single columns. It has 21 high summits in PET-MAD, of which r²SCAN+rVV10 refined 1.", "barrier_meV_per_formula_unit": {"r²SCAN+rVV10": 111.1, "r²SCAN": 105.7, "PBEsol": 103.1, "LDA": 109.9, "HSE06": 102.3}, "r²SCAN+rVV10": {"barrier_eV_per_cell": 5.33, "barrier_over_the_lowest_uniform_one": 0.24, "columns_at_the_top": {"under a fifth of the way": 15, "on their way": 1, "over four fifths of the way": 8}}, "top": {"r²SCAN+rVV10": {"a_A": 3.172, "c_A": 5.207, "c_over_a": 1.642, "mean_u": 0.4604, "least_and_most_buckling_of_a_column_A": [-0.72, 0.74], "volume_per_cation_site_A3": 22.68, "by_element": {"Ga": {"coordination": 3.9, "bond_A": 1.936, "bader_charge_e": 1.67}, "Si": {"coordination": 3.9, "bond_A": 1.775, "bader_charge_e": 3.13}, "Li": {"coordination": 3.8, "bond_A": 2.007, "bader_charge_e": 0.87}, "N": {"coordination": 3.8, "bond_A": 1.918, "bader_charge_e": -1.76}}}, "gap_eV": {"r²SCAN+rVV10": 1.97, "HSE06": 2.88}}}, "changes": {"from": "GaN, stress-free", "the barrier to uniform reversal by the layered hexagonal structure, in meV per formula unit": {"r²SCAN+rVV10": -21.9, "r²SCAN": -21.2, "PBEsol": -28.1, "LDA": -30.9, "HSE06": -21.1, "methods_agree_on_the_sign": "yes"}, "the barrier on the lowest free path found, in meV per formula unit": {"r²SCAN+rVV10": -15.1, "r²SCAN": -14.3, "PBEsol": -15.4, "LDA": -16.7, "HSE06": -14.1, "methods_agree_on_the_sign": "yes"}, "the polarisation that reverses by the layered hexagonal structure, in μC/cm²": {"r²SCAN+rVV10": 1.4, "r²SCAN": 1.4, "PBEsol": 1.4, "LDA": 1.3, "methods_agree_on_the_sign": "yes"}}, "r²SCAN+rVV10_structure_at_the_top_by_the_layered_hexagonal_structure": {"cell_A": [[9.859, 0.0, 0.0], [0.0, 11.384, 0.0], [0.0, 0.0, 9.28]], "fractional_positions": {"Ga": "0.9995 0.9988 0.9696; 0.1666 0.2501 0.9670; 0.0021 0.1681 0.2213; 0.1702 0.4197 0.2148; 0.0028 0.9988 0.4688; 0.1702 0.2517 0.4710; 0.9993 0.1659 0.7169; 0.1640 0.4147 0.7233; 0.9989 0.5026 0.9690; 0.1693 0.7472 0.9492; 0.0029 0.6688 0.2214; 0.1676 0.9116 0.2217; 0.0032 0.5024 0.4680; 0.1736 0.7445 0.4912; 0.9930 0.6714 0.7173; 0.1660 0.9175 0.7178; 0.3340 0.9977 0.9690; 0.5004 0.2505 0.9719; 0.3314 0.1653 0.2181; 0.4965 0.4170 0.2134; 0.4973 0.2514 0.4644; 0.3354 0.1678 0.7192; 0.3344 0.5053 0.9406; 0.4998 0.7474 0.9675; 0.3347 0.6658 0.2187; 0.4984 0.9128 0.2234; 0.4963 0.7449 0.4732; 0.5017 0.9149 0.7162; 0.6666 0.0000 0.9710; 0.8343 0.2517 0.9686; 0.6685 0.1687 0.2201; 0.6641 0.0010 0.4676; 0.8344 0.2520 0.4691; 0.6671 0.1691 0.7175; 0.8271 0.4198 0.7168; 0.6656 0.5038 0.9880; 0.8285 0.7477 0.9897; 0.8346 0.9172 0.2213; 0.6629 0.5035 0.4477; 0.8285 0.7473 0.4489; 0.6634 0.6674 0.7161; 0.8312 0.9134 0.7170", "Si": "0.3341 0.0000 0.4702; 0.5040 0.4135 0.7198; 0.3349 0.5009 0.4990; 0.8346 0.4136 0.2207", "Li": "0.3366 0.6690 0.7257; 0.6638 0.6670 0.2222", "N": "0.0034 0.0020 0.2234; 0.1684 0.2534 0.2213; 0.0017 0.1692 0.4682; 0.1799 0.4226 0.4790; 0.9978 0.0009 0.7151; 0.1668 0.2481 0.7168; 0.0002 0.1670 0.9700; 0.1680 0.4183 0.9592; 0.9934 0.4926 0.2216; 0.1685 0.7483 0.2244; 0.0008 0.6677 0.4668; 0.1798 0.9202 0.4727; 0.9942 0.4994 0.7159; 0.1609 0.7517 0.7169; 0.0003 0.6669 0.9718; 0.1688 0.9172 0.9666; 0.3312 0.0015 0.2447; 0.4980 0.2510 0.2199; 0.3342 0.1578 0.4702; 0.4897 0.4204 0.4898; 0.3346 0.0027 0.6947; 0.5014 0.2585 0.7158; 0.3341 0.1645 0.9674; 0.5000 0.4168 0.9428; 0.3357 0.4969 0.2326; 0.4962 0.7510 0.2307; 0.3319 0.6487 0.4664; 0.4889 0.9239 0.4685; 0.3455 0.4852 0.7073; 0.5007 0.7539 0.7102; 0.3332 0.6649 0.9785; 0.4984 0.9175 0.9712; 0.6658 0.0025 0.2218; 0.8362 0.2575 0.2185; 0.6661 0.1709 0.4675; 0.8346 0.4177 0.4390; 0.6667 0.0042 0.7168; 0.8342 0.2546 0.7194; 0.6669 0.1686 0.9701; 0.8339 0.4177 0.9987; 0.6734 0.4827 0.2199; 0.8370 0.7515 0.2182; 0.6665 0.6638 0.4848; 0.8325 0.9171 0.4668; 0.6571 0.4892 0.7149; 0.8302 0.7504 0.7204; 0.6651 0.6643 0.9527; 0.8328 0.9172 0.9716"}}, "run_times": ["one route's r²SCAN+rVV10 relaxations and elastic bands in our DFT code, with starts and steps from PET-MAD (96 atoms): 749 s on 8 vCPUs (AMD EPYC 9755).", "a search for paths with PET-MAD, and its r²SCAN+rVV10 saddles in our DFT code, 2 runs (96 atoms): 2,332 to 7,447 s each on 16 vCPUs (Intel Xeon 6975P-C, Intel Xeon Platinum 8259CL).", "r²SCAN+rVV10 single points in our DFT code, with a search for lower electronic states and Bader charges (96 atoms): 655 s on 8 vCPUs (AMD EPYC 9755).", "the phases, bands and saddle relaxed again in r²SCAN, in our DFT code, with steps from PET-MAD (96 atoms): 1,029 s on 8 vCPUs (AMD EPYC 9755).", "r²SCAN single points in our DFT code, with a search for lower electronic states (96 atoms): 138 s on 8 vCPUs (AMD EPYC 9755).", "the phases, bands and saddle relaxed again in PBEsol, in our DFT code, with steps from PET-MAD (96 atoms): 385 s on 8 vCPUs (AMD EPYC 9755).", "PBEsol single points in our DFT code, with a search for lower electronic states (96 atoms): 188 s on 8 vCPUs (AMD EPYC 9755).", "the phases, bands and saddle relaxed again in LDA, in our DFT code, with steps from PET-MAD (96 atoms): 474 s on 8 vCPUs (AMD EPYC 9755).", "LDA single points in our DFT code, with a search for lower electronic states (96 atoms): 197 s on 8 vCPUs (AMD EPYC 9755).", "HSE06 single points in our DFT code, with a search for lower electronic states (96 atoms): 54 s on one H100.", "r²SCAN+rVV10 single points in our DFT code, with a search for lower electronic states and Berry phases (96 atoms): 204 s on 8 vCPUs (AMD EPYC 9755).", "r²SCAN single points in our DFT code, with a search for lower electronic states and Berry phases (96 atoms): 203 s on 8 vCPUs (AMD EPYC 9755).", "PBEsol single points in our DFT code, with a search for lower electronic states and Berry phases (96 atoms): 141 s on 8 vCPUs (AMD EPYC 9755).", "LDA single points in our DFT code, with a search for lower electronic states and Berry phases (96 atoms): 137 s on 8 vCPUs (AMD EPYC 9755)."]}